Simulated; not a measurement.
{"material": "amorphous Al₉₂Hf₈ oxynitride with 50% N", "nominal_atomic_percent": {"Al": 41.22, "Hf": 3.58, "N": 27.6, "O": 27.6}, "how_its_cells_were_made": "The learned potential PET-MAD-S 1.6 cooled 6 melts of about 100 atoms (starting temperature 3400 to 3900 K) at 75 to 86 K/ps, with its pressure corrected to DFT's, to 45% of their starting temperature, and then to 300 K in a few ps. VASP, in r²SCAN+rVV10 without spin, then relaxed each glass's atoms and volume at 0 K. Springs kept the hot anions from pairing. So fast a quench leaves more disorder than a real glass has, and the composition may really crystallise or unmix.", "cell": "Number 2 of 6. One cell's values scatter about the glass's.", "atoms_in_the_cell": {"Al": 42, "Hf": 4, "N": 28, "O": 29}, "structure": {"method": "A learned potential's quench, last relaxed in r²SCAN+rVV10 by our DFT code.", "cubic_cell_side_angstrom": 10.577, "positions_angstrom": {"Al": [[10.47, 6.53, 3.85], [3.26, 2.87, 8.99], [2.2, 0.84, 4.18], [5.34, 7.54, 3.23], [7.64, 1.21, 5.61], [8.32, 2.06, 3.22], [7.34, 3.59, 7.0], [9.04, 4.05, 4.64], [4.41, 5.17, 3.77], [0.8, 5.06, 6.47], [1.31, 3.85, 3.7], [10.34, 7.59, 8.25], [1.23, 8.86, 0.46], [9.57, 9.97, 10.25], [3.71, 3.77, 1.27], [4.05, 4.23, 6.41], [2.65, 6.97, 5.35], [0.08, 2.07, 6.01], [8.09, 8.86, 4.43], [8.8, 7.69, 1.63], [6.75, 4.5, 2.09], [3.17, 9.84, 6.6], [2.04, 5.98, 1.91], [5.44, 10.57, 4.23], [9.74, 4.63, 1.56], [3.85, 7.06, 0.34], [7.46, 8.38, 9.35], [6.33, 9.11, 6.49], [7.04, 0.9, 8.97], [5.95, 9.32, 1.47], [10.29, 10.26, 2.64], [8.34, 5.36, 9.94], [0.48, 9.01, 5.29], [5.59, 1.97, 0.6], [1.02, 0.07, 8.74], [3.91, 10.18, 9.78], [5.75, 4.53, 9.7], [3.29, 0.49, 1.84], [9.17, 10.1, 7.29], [5.11, 2.42, 3.69], [5.07, 1.3, 7.22], [7.42, 6.19, 4.37]], "Hf": [[7.25, 6.3, 7.31], [10.43, 2.73, 8.98], [0.93, 1.8, 1.1], [4.38, 7.2, 8.08]], "N": [[8.73, 7.26, 3.54], [6.17, 8.08, 8.01], [8.58, 6.97, 8.8], [7.82, 4.94, 5.74], [1.64, 2.84, 9.69], [8.39, 3.95, 2.83], [0.43, 8.95, 9.34], [6.91, 1.85, 7.22], [3.95, 0.91, 3.63], [3.88, 2.69, 7.31], [4.92, 10.29, 6.08], [10.48, 0.87, 7.39], [10.45, 0.97, 10.1], [4.91, 0.15, 0.87], [6.06, 5.84, 3.2], [1.44, 0.32, 2.59], [2.81, 4.68, 3.03], [6.33, 9.14, 3.37], [10.04, 9.04, 1.28], [6.67, 1.45, 4.06], [0.09, 4.87, 4.74], [8.21, 10.02, 8.94], [7.84, 10.0, 5.96], [4.58, 3.21, 10.16], [5.39, 3.23, 2.09], [1.17, 7.54, 4.56], [7.21, 4.59, 8.49], [9.07, 2.25, 5.05]], "O": [[3.17, 5.4, 0.68], [10.1, 8.65, 6.77], [3.14, 8.06, 6.69], [5.1, 5.61, 7.0], [9.79, 9.69, 4.22], [9.58, 4.05, 10.34], [6.87, 4.92, 0.4], [8.93, 6.15, 0.87], [1.42, 2.34, 4.77], [1.86, 10.21, 5.48], [4.87, 6.1, 9.66], [0.21, 3.51, 7.09], [6.94, 7.57, 5.51], [9.36, 1.1, 2.22], [2.6, 5.27, 6.09], [7.33, 8.5, 0.6], [0.43, 3.41, 2.17], [2.38, 10.32, 0.26], [0.61, 6.22, 7.69], [3.82, 8.38, 9.65], [7.14, 1.8, 10.42], [0.34, 5.91, 2.23], [2.89, 2.21, 1.44], [2.77, 10.51, 8.22], [5.28, 0.39, 8.78], [4.77, 3.79, 4.85], [2.22, 7.59, 1.13], [4.06, 6.91, 4.3], [4.85, 7.87, 1.57]]}}, "density": {"method": "The volume that VASP's r²SCAN+rVV10 gave after the learned potential's quench.", "known_error": "It was 4% from the measured density (root mean square) in 45 oxide glasses and dense films.", "g_per_cm3": 3.79}, "thermal_conductivity": {"method": "Calculated by the harmonic theory of Allen and Feldman, in r²SCAN+rVV10 without spin, by our plane-wave PAW DFT code. That relaxed the cell's atoms again at its volume, to 0.003 eV/Å, and found its force constants by perturbation theory, at 500 eV and Γ. They were interpolated to 4×4×4 wavevectors, with the long-ranged forces of the Born charges. A mode's diffusivity sums its couplings to the others by the heat flux, and we gave that sum's delta function a Gaussian's standard deviation of 1.5 meV, which is four spacings of the lower half of the modes. The modes have Bose–Einstein statistics, and the structure is frozen at every temperature. Anharmonicity, the long free paths of sound waves, any electrons' heat and a film's interfaces are left out.", "known_error": "It usually reads low, and it failed its check on films. For about 55 bulk oxide glasses at room temperature, it gave a median 0.8 of the measured value, and 0.65 to 1.1 for eight in ten. About a quarter of those were measured as diffusivities, which we multiplied by our own heat capacities. For 19 oxide and nitride films the median was 0.8 too, but that range was 0.5 to 1.6, and it predicted the changes between one laboratory's films no better than assuming none. In–Zn and In–Ga–Zn oxides read 0.45 to 0.75, and no oxide of Hf or Zr could be checked. Other temperatures are nearly unchecked, and the cold values can be much lower still, as Si₃N₄'s was at 100 K.", "at_300_k_w_per_m_k": 1.23, "along_x_y_and_z_at_300_k_w_per_m_k": [1.24, 1.22, 1.22], "by_temperature_w_per_m_k": {"100 K": 0.441, "150 K": 0.725, "200 K": 0.945, "250 K": 1.11, "300 K": 1.23, "400 K": 1.38, "500 K": 1.47, "600 K": 1.53}}, "dielectric_response": {"method": "Perturbation theory in r²SCAN+rVV10 by our DFT code, on a shifted 2×2×2 mesh, with the ions' part from the harmonic modes at Γ. One soft mode can dominate that part in a cell.", "known_error": "These weren't themselves checked against measurements. In 356 oxide cells both constants were a median 2% above those of a method in VASP, whose static constant erred by about 25% against measured oxides. That one was 1.6 to 1.8 times too high for five of nine films with much La or Zr, and only 0.4 to 0.6 of the four highest measured constants, those of Nb₂O₅, SrTa₂O₆, LaLuO₃ and a bismuth borate.", "electronic_dielectric_constant": 3.71, "static_dielectric_constant": 9.01, "mean_born_charges_e": {"Al": 2.66, "Hf": 4.07, "N": -2.41, "O": -2.1}}, "run_times": ["r²SCAN+rVV10 relaxation, perturbation theory with a field and Allen–Feldman sums in our DFT code (103 atoms): 479 s on 16 vCPUs (AMD EPYC)."]}